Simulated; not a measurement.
{"property": "binding of a point defect to a dislocation", "host": "GaSb", "host_structure": "zinc-blende", "dislocation": "90° Shockley partial", "burgers_vector": "1/6⟨112⟩, 2.50 Å long", "line": "⟨110⟩", "glide_plane": "{111}", "core": "Ga core", "form": "glide set, with the double-period reconstruction", "defect": "Cu in place of Ga", "series": ["Substitutes for Ga, and its vacancy, at the 90° Shockley partial (Ga core; double period) in GaSb, by defect", "Cu in place of Ga at the dislocations of GaSb, by dislocation"], "definition": "The defect's energy in the perfect crystal less that at its best place found at the core, each over the same cell without it, so that a positive value means attraction. The defect is defined by the atoms added and removed, and may take any shape. The main value has the Fermi level at the middle of each method's own gap, and on each side the charge that HSE06 makes stable there, among those found. The cores' own bands keep their filling.", "cell": "A periodic cell of 576 atoms, 17.3 Å long along the line, has two straight dislocations of opposite sign, joined by a ribbon of intrinsic stacking fault. Each lies 21 Å from the nearest other, and the cell was strained to cancel its mean stress, except along the line. The two cores are chemically unlike, and can carry opposite charges, which shifts each one's electrostatic potential. One dislocation takes the defect.", "method": "Plane-wave PAW DFT in our DFT code, at 0 K, with no vibrations or spin–orbit coupling. Every run has a cutoff of 330 eV (the middle of its fade, and below the program's default for many elements), with our DFT code's larger frozen core for Sb, and Gaussian smearing of 0.01 eV. r²SCAN relaxed the structures, at its own lattice. The values in HSE06 and a dielectric-dependent r²SCAN hybrid (6.4% exact exchange, which is 1/ε∞ in r²SCAN) are single points on those. Each supercell's energy follows our DFT code's search for lower electronic states, magnetic ones included. The reference is a perfect supercell of 576 atoms with the same length along the line. Forces are under 0.02 eV/Å, at the k-point (¼, ¼, ¼). Charged cells have Kumagai and Oba's correction, with r²SCAN's static permittivity (a mean of 16.8), and the two cells are aligned by the potential at the atoms farthest from the cores. A charge counts only where our own test finds its carriers bound to the defect, and not spread through the cell or along a core. A carrier that only a hybrid's own relaxation would trap is missed.", "search": "At the core the learned potential PET-MAD made 64 relaxations, from unlike sites and from random leaps. At each charge of the main search another learned potential relaxed 44 starts. DFT relaxed 36 structures: the lowest of those and some sites picked for their strain or bonding, and at other charges its own lowest and some with a bond opened, and some for their likeness to the crystal's best. The perfect crystal was searched likewise, with 6 in DFT.", "known_errors": "This kind of calculation missed its small check against measurements. In Si, r²SCAN binds neutral O 44% and neutral B 90% more strongly than measured, and neutral Au 53% more weakly, though measurements average over sites. A weaker check of sites, mostly against images of nitride alloys, passed with 9 of 10: in eight cases in GaN, AlN and diamond (four from one experiment) r²SCAN puts the solute on the observed side of the core, as its size alone would, and in GaN it picks the dislocation that gathers more Al, but not the one that gathers more Mg. Binding energies in other hosts, and the charge levels, are unchecked. In 15 repeats, a cell with 1.8 times the atoms changed r²SCAN's binding by 0.025 eV (3%) on average, and by up to 0.08 eV (20%) for a charged dopant in GaAs. In 5, a longer line changed it by 0.016 eV (1%) on average. In 29 random cases, two searches from different seeds, one twice as wide and neither with exchanges of atoms, gave main values within 0.05 eV in 25. For a vacancy and an interstitial in SiC they differed by 0.6 and 0.7 eV (19 and 66%). In 6 cases the energy at some charge differed by over 0.1 eV, so the other charges and the levels are less sure. On 67 bindings in 14 semiconductors, r²SCAN in VASP differed by 0.024 eV (2%) on average, and at most by 0.18 eV (43%), for Cu in InP. That leaves out five in which VASP ended in another spin state, and those in which it gave no value. In 58 tests of r²SCAN, PBEsol and RPBE on small cells, these settings gave forces within 0.5% of those at 600 eV with the default cores.", "doubts": ["Some of these results are doubtful; see the notes after them."], "charge": {"at_the_core": 0, "in_the_perfect_crystal": -2}, "binding_energy_eV": {"r²SCAN": 0.22, "HSE06": 0.27, "dielectric-dependent r²SCAN hybrid": 0.21}, "by_charge": {"+2": {"r²SCAN at the core": "3 Sb + 1 Ga at 2.54–2.64 Å, 0.0 μB, and metastable, as freeing carriers to a band gains 0.13 eV", "r²SCAN in the perfect crystal": "leaves holes in a band"}, "0": {"r²SCAN at the core": "1 Ga + 3 Sb at 2.51–2.58 Å, 0.0 μB", "r²SCAN in the perfect crystal": "4 Sb at 2.52–2.53 Å, 0.0 μB", "binding_eV": {"r²SCAN": 0.44, "HSE06": 0.8}}, "−1": {"r²SCAN at the core": "4 Sb at 2.57–2.61 Å, 1.0 μB", "r²SCAN in the perfect crystal": "4 Sb at 2.52–2.53 Å, 1.0 μB"}, "−2": {"r²SCAN at the core": "4 Sb at 2.52–2.58 Å, 0.0 μB", "r²SCAN in the perfect crystal": "4 Sb at 2.51–2.52 Å, 0.0 μB"}}, "charge_levels": {"about": "Transitions between the charges that count, in eV above the perfect crystal's valence edge, so with no shallow, hydrogen-like ones. HSE06 has only the charges that r²SCAN makes stable, or nearly so, in or near its gap, at the core or in the crystal. The core's are given only within the window in which the clean core stays neutral, as judged by the clean array's bands and by opening a bond to trap two carriers.", "r²SCAN": {"crystal's_gap": 0.42, "in_the_perfect_crystal": {"0/−1": 0.05}, "window": [0.07, 0.37], "at_the_core": "none found", "binding_eV_with_the_Fermi_level_at_the_window's_ends": [0.42, -0.1]}, "HSE06": {"crystal's_gap": 0.78, "in_the_perfect_crystal": {"0/−1": 0.07, "−1/−2": 0.18}, "window": [0.1, 0.68], "at_the_core": {"+2/0": 0.17, "0/−2": 0.59}, "binding_eV_with_the_Fermi_level_at_the_window's_ends": [0.9]}}, "by_place": {"about": "r²SCAN's binding at each unlike place that it relaxed, with the charge 0 there and in the perfect crystal. It leaves out 3 where the defect didn't hold that charge or the other dislocation changed, which may be lower.", "columns": ["x from the core's middle (Å)", "y", "the clean site's volume (% over the crystal's)", "nearest atoms", "binding (eV)"], "rows": [[-3.1, 0.3, -1.6, "1 Ga + 3 Sb at 2.51–2.58 Å", 0.44], [3.0, 0.3, -0.6, "3 Sb + 1 Ga at 2.52–2.58 Å", 0.44], [-0.7, 0.4, -4.4, "3 Sb + 1 Ga at 2.51–2.60 Å", 0.31], [-0.1, -3.3, 6.4, "4 Sb at 2.57–2.62 Å", 0.24], [0.1, -3.3, 5.2, "4 Sb at 2.56–2.63 Å", 0.2], [3.9, -3.4, 2.7, "4 Sb at 2.53–2.59 Å", 0.09], [3.9, -3.4, 2.7, "4 Sb at 2.52–2.56 Å", -0.04], [2.4, 3.8, -5.5, "4 Sb at 2.48–2.54 Å"]]}, "structures_in_r²SCAN": {"about": "Of the main states. Atoms are given in Å from the guest, with z along the line, and at the core y normal to {111}. The crystal's nearest neighbours are 2.66 Å apart. A Löwdin charge depends on its basis, and suits only a comparison of the two places.", "clean_core": {"period_ang": 8.67, "in_8.67_ang_of_line": {"rings_of_3_4_5_or_7_atoms": {"5": 4, "7": 8}, "atoms_without_their_four_usual_neighbours": {"Ga bonded to 1 Ga and 3 Sb": 4}}, "shortest_and_longest_bonds_ang": {"Ga–Sb": [2.61, 2.79], "Ga–Ga": [2.49, 2.5]}, "least_and_greatest_bond_angle_deg": [91, 135]}, "at_the_core": {"ang_from_the_core's_middle": 3.1, "side": "level with its middle", "clean_site's_Voronoi_volume_percent_over_the_crystal's": -1.6, "clean_site's_neighbours": {"Ga": 1, "Sb": 3}, "electron's_potential_energy_at_the_clean_site_over_the_far_atoms'_eV": 0.56, "nearest_atoms": "1 Ga + 3 Sb at 2.51–2.58 Å", "ang_off_its_site": 0.16, "host_atoms_that_moved_over_0.3_bonds": 0, "Lowdin_charge_e": 0.69, "moment_added_to_the_cell_muB": 0.0, "atoms": ["Cu 0.00 0.00 0.00", "Ga 2.08 0.11 1.40", "Sb -1.14 -1.07 1.98", "Sb -0.44 2.48 -0.26", "Sb -1.13 -0.97 -2.10", "Sb 3.54 -0.93 -0.65", "Ga 1.92 3.54 -0.31", "Ga -3.71 -0.18 1.92", "Ga -1.66 3.39 1.91", "Ga -0.20 -0.21 4.27", "Ga -0.83 -3.72 1.98", "Ga -3.70 -0.19 -2.34", "Sb 3.01 2.58 1.87", "Ga -0.86 -3.62 -2.33", "Ga -0.25 -0.21 -4.45", "Ga -1.70 3.41 -2.38", "Sb 0.57 -4.47 -0.20", "Sb 2.27 -1.06 3.83", "Sb 3.10 2.58 -2.51"]}, "in_the_perfect_crystal": {"nearest_atoms": "4 Sb at 2.51–2.52 Å", "ang_off_its_site": 0.0, "host_atoms_that_moved_over_0.3_bonds": 0, "Lowdin_charge_e": 0.66, "moment_added_to_the_cell_muB": 0.0, "charge_correction_eV": 0.17, "atoms": ["Cu 0.00 0.00 0.00", "Sb 0.00 2.51 0.00", "Sb 1.19 -0.84 -2.05", "Sb 1.19 -0.84 2.05", "Sb -2.37 -0.84 0.00", "Ga -1.21 3.53 2.10", "Ga -1.21 3.53 -2.10", "Ga -3.73 -0.04 -2.10", "Ga -3.73 -0.04 2.10", "Ga 0.05 -0.04 4.28", "Ga 2.43 3.53 0.00", "Ga 0.05 -0.04 -4.28", "Ga -2.52 -3.47 0.00", "Ga 3.69 -0.04 2.18", "Ga 3.69 -0.04 -2.18", "Ga 1.26 -3.47 2.18", "Ga 1.26 -3.47 -2.18"]}}, "notes_on_the_results": {"doubts": ["Our DFT code warned of gap_may_close in HSE06 and the dielectric-dependent r²SCAN hybrid."]}, "run_times": ["r²SCAN relaxation of the host alone in the dipole's cell, with a search for lower electronic states, in our DFT code (576 atoms): 64 s on one H100.", "a search of a defect's sites and shapes, with the learned potential PET-MAD, 2 runs (576 atoms): 171 to 258 s each on 16 vCPUs (AMD EPYC).", "r²SCAN relaxation of the defect in the dipole's cell, with a search for lower electronic states, in our DFT code, 35 runs (576 atoms): 83 to 571 s each on one H100.", "relaxations with a learned potential, and not DFT, 8 runs (576 atoms): 3 to 10 s each on one shared H100.", "r²SCAN relaxation of the defect in the dipole's cell, with a search for lower electronic states, in our DFT code (576 atoms): 1,772 s on 60 vCPUs (AMD EPYC).", "r²SCAN relaxation of the host after the guest has left, in the dipole's cell, with a search for lower electronic states, in our DFT code (576 atoms): 137 s on one H100.", "HSE06 single point of the defect in the dipole's cell, with a search for lower electronic states, in our DFT code, 4 runs (576 atoms): 171 to 186 s each on one H100.", "HSE06 single point of the host alone in the dipole's cell, with a search for lower electronic states, in our DFT code (576 atoms): 132 s on one H100.", "r²SCAN relaxation of carriers that the clean core traps, in the dipole's cell, with a search for lower electronic states, in our DFT code, 2 runs (576 atoms): 65 to 146 s each on one H100.", "HSE06 single point of carriers that the clean core traps, in the dipole's cell, with a search for lower electronic states, in our DFT code (576 atoms): 147 s on one H100.", "dielectric-dependent r²SCAN hybrid single point of the defect in the dipole's cell, with a search for lower electronic states, in our DFT code (576 atoms): 192 s on one H100.", "dielectric-dependent r²SCAN hybrid single point of the host alone in the dipole's cell, with a search for lower electronic states, in our DFT code (576 atoms): 180 s on one H100.", "r²SCAN relaxation of the host alone in the perfect supercell, with a search for lower electronic states, in our DFT code (576 atoms): 57 s on one H100.", "r²SCAN relaxation of the defect in the perfect supercell, with a search for lower electronic states, in our DFT code, 6 runs (576 atoms): 80 to 129 s each on one H100.", "HSE06 single point of the defect in the perfect supercell, with a search for lower electronic states, in our DFT code, 3 runs (576 atoms): 179 to 225 s each on one H100.", "HSE06 single point of the host alone in the perfect supercell, with a search for lower electronic states, in our DFT code (576 atoms): 136 s on one H100.", "dielectric-dependent r²SCAN hybrid single point of the defect in the perfect supercell, with a search for lower electronic states, in our DFT code (576 atoms): 191 s on one H100.", "dielectric-dependent r²SCAN hybrid single point of the host alone in the perfect supercell, with a search for lower electronic states, in our DFT code (576 atoms): 161 s on one H100."]}